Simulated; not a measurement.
{"formula": "Cu5Au4", "space_group": "I4/mmm", "property": "relaxed structure and formation energy", "method": {"name": "r²SCAN", "program": "our DFT code", "known_error": "On alloys and other crystals with few anions or none in our tests, it missed measured formation enthalpies by 0.05 eV per atom and volumes by 1.5% on average. Its competing phases and elements may have used any of our builds. Put on one zero, their energies agreed within 0.13 meV per atom in nine of ten, but about one magnetic run in fifty ended in another state."}, "notes": ["A learned potential took the relaxation's first steps, and DFT finished it. No distortion of lower symmetry was looked for, except any that an order of spins or orbitals brings, so the crystal may be unstable against one.", "The values with spin–orbit coupling rest on a further run, with no atom moved. All the others leave it out. In our tests on six compounds, our DFT code and VASP differed by 0.01 eV per atom on average in the coupling's effect on the formation energy.", "The hull is built from a list of measured and predicted phases of these elements, in the same method. Most of those were relaxed by a learned potential and then loosely by DFT, which in a few left the potential's cell as it was.", "In our tests the cohesive energies of 22 transition metals missed by 0.4 eV per atom on average, and a compound carries its elements' errors in proportion.", "The states at the Fermi level are averaged over about 0.1 eV.", "A label such as Cu1 counts that element's sites, in the structure's order.", "The formation energy is relative to fcc Cu and fcc Au.", "Our list of phases has no other structure of this formula, so none was compared."], "values": {"formation_energy_eV_per_atom": -0.043, "energy_above_hull_meV_per_atom": 9, "cohesive_energy_eV_per_atom": 3.73, "band_gap_eV": 0.0, "states_at_fermi_level_per_eV_per_atom": 0.26, "unenhanced_sommerfeld_coefficient_mJ_per_K2_per_mol_of_atoms": 0.61, "density_g_per_cm3": 14.3, "volume_Å3_per_atom": 14.26, "magnetic_order": "none", "formation_energy_with_spin_orbit_eV_per_atom": -0.054, "band_gap_with_spin_orbit_eV": 0.0, "states_at_fermi_level_with_spin_orbit_per_eV_per_atom": 0.27, "dimensions_of_bonding": 3, "is_polar": false, "nearest_neighbours_Å": {"Cu–Au": 2.58, "Cu–Cu": 2.62}, "neighbours": {"Cu1": "4 Au at 2.58 Å and 8 Cu at 2.68 Å [cuboctahedron]", "Cu2": "6 Cu (2 at 2.62, 2 at 2.68 and 2 at 2.82 Å) and 6 Au (4 at 2.66 and 2 at 2.77 Å) [cuboctahedron]", "Au": "7 Cu (1 at 2.58, 4 at 2.66 and 2 at 2.77 Å) and 5 Au (4 at 2.87 and 1 at 3.00 Å) [cuboctahedron]"}, "lowest_mixture_of_other_formulas": [{"formula": "CuAu", "space_group": "P4/mmm", "share_of_atoms": 0.778, "formation_energy_eV_per_atom": -0.055, "structure_is_from": "the Materials Project"}, {"formula": "Cu3Au", "space_group": "Pm-3m", "share_of_atoms": 0.222, "formation_energy_eV_per_atom": -0.041, "structure_is_from": "the Materials Project"}], "energy_above_that_mixture_meV_per_atom": 9}, "structure": {"cell": {"a": 8.149, "c": 3.865}, "sites": [["Cu", "2a", 0, 0, 0], ["Cu", "8h", 0.339, 0.339, 0], ["Au", "8i", 0.316, 0, 0]], "relaxed_in": "r²SCAN", "before_relaxation": {"source": "a calculated one from the Alexandria database", "space_group": "I4/mmm", "cell": {"a": 8.427, "c": 3.758}, "sites": [["Cu", "2a", 0, 0, 0], ["Cu", "8h", 0.3381, 0.3381, 0], ["Au", "8i", 0.3159, 0, 0]]}}, "notes_on_the_results": {"notes": ["The relaxed crystal is itself among the listed phases, one from Alexandria.", "No lower state came from starting with parallel spins."]}, "run_times": {"relaxation_and_ground_state": ["The learned potential PET-MAD, first guess at the structure, which DFT may not use (9 atoms): 13 s on 4 vCPUs (AMD EPYC).", "Our DFT code, r²SCAN single point, 5 runs (9 atoms): from 6 s (320 k-points, spin-polarised, light settings) to 19 s (648 k-points) on 4 vCPUs, summing to 51 s.", "Our DFT code, r²SCAN relaxation (9 atoms, 320 k-points, 6 steps): 8 s on 16 vCPUs (Intel Xeon).", "Our DFT code, r²SCAN single point with band energies (9 atoms, 360 k-points, bands at 159 k-points): 15 s on 4 vCPUs (AMD EPYC 9R45).", "Our DFT code, r²SCAN single point with density of states (9 atoms, 192 k-points, 1,536-point k-mesh for the density of states): 13 s on 4 vCPUs (AMD EPYC 9R45).", "Our DFT code, r²SCAN+SOC single point with density of states (9 atoms, 192 k-points, 1,536-point k-mesh for the density of states): 65 s on 4 vCPUs (AMD EPYC).", "Together these used 13 vCPU-minutes."]}}